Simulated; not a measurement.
{"formula": "ThSe2Br2", "space_group": "C2/m", "property": "band gap under pressure", "method": {"name": "r²SCAN+rVV10, from cells of slightly less and more volume with the shape and atoms relaxed, at 0 K", "program": "dft", "known_error": "In our tests of r²SCAN on nine mostly stiff crystals without moments, the gap's dE/d ln V was on average 1.0 eV from the measured one and its dE/dP 7 meV per GPa, though a soft crystal's error per GPa can be many times that."}, "notes": ["Its molecules, chains or layers are only weakly bound to one another, so the modulus, and any slope per GPa, is rough.", "The slopes leave out spin–orbit coupling, which can change them.", "The remaining notes are on the crystal's structure and ground state.", "The gap in r²SCAN+rVV10 is typically 20 to 30% too narrow, by our tests."], "caution": "The crystal's structure or ground state is in some doubt; see the notes after the results.", "values": {"gap_slope_with_pressure_meV_per_GPa": -198, "gap_slope_with_log_volume_eV": 3.2, "least_direct_gap_slope_with_log_volume_eV": 2.87, "hydrostatic_bulk_modulus_GPa": 16.1}, "structure": {"cell": {"a": 7.148, "b": 13.577, "c": 7.114, "beta": 110.79}, "sites": [["Th", "4g", 0, 0.1444, 0], ["Se", "4i", 0.138, 0, 0.3371], ["Se", "4i", 0.3347, 0, 0.1311], ["Br", "8j", 0.2678, 0.2939, 0.2545]], "relaxed_in": "r²SCAN+rVV10", "starting_structure": "a calculated one from the Alexandria database"}, "ground_state": {"method": "r²SCAN+rVV10", "program": "dft", "energy_above_hull_meV_per_atom": 14, "band_gap_eV": 1.64, "band_gap_with_spin_orbit_eV": 1.61, "magnetic_order": "none"}, "notes_on_the_results": {"notes": ["With 2% less and more volume (steps of 0.02 in ln V), and the shape and atoms relaxed, the pressure changes by +0.35 and −0.29 GPa, which is a bulk modulus of 16.1 GPa. Each 1% of volume changes a by 0.34%, b by 0.05% and c by 0.46%, and the angles too.", "The r²SCAN+rVV10 gap changes by −67 meV when squeezed and by +61 meV when stretched, so dE/d ln V is 3.20 eV and dE/dP is −197.9 meV per GPa.", "The least direct gap changes by −60 meV when squeezed and by +54 meV when stretched, so its dE/d ln V is 2.87 eV and its dE/dP is −177.7 meV per GPa.", "The remaining notes are on the crystal's structure and ground state.", "The crystal's relaxation moved far from the starting structure."]}, "run_times": {"this_property": ["r²SCAN+rVV10 relaxation in a fixed cell, 9 runs (10 atoms, 135 k-points): from 9 s (1 step) to 30 s (6 steps) on 16 vCPUs, summing to 2.9 min.", "r²SCAN+rVV10 single point with band energies, 3 runs (10 atoms, 36 k-points, bands at 27 k-points): 10 to 23 s each on 4 vCPUs (Intel Xeon), summing to 56 s.", "Together these used 51 vCPU-minutes."]}}